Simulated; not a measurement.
{"formula": "SrRuPdAs2", "space_group": "I-4m2", "property": "a calculation that gave no result", "of": {"calculation": "the spins' linear response", "settings": {"transition": "Curie", "functional": "r2SCAN"}}, "method": {"name": "the spins' linear response, for the crystal as relaxed in r²SCAN", "program": "dft"}, "caution": "The crystal's structure or ground state is in some doubt; see the notes after the results.", "structure": {"cell": {"a": 4.067, "c": 12.284}, "sites": [["Sr", "2a", 0, 0, 0], ["Ru", "2c", 0, 0.5, 0.25], ["Pd", "2d", 0, 0.5, 0.75], ["As", "4e", 0, 0, 0.364]], "relaxed_in": "r²SCAN", "starting_structure": "a calculated one from the Alexandria database"}, "ground_state": {"method": "r²SCAN", "program": "dft", "energy_above_hull_meV_per_atom": 99, "magnetic_order": "ferromagnetic", "kind_of_order_is_decided_in_this_method": false}, "notes_on_the_results": {"notes": ["The calculation in r²SCAN gave no ordering temperature. In this calculation the moments die, so there is nothing to couple.", "The remaining notes are on the crystal's structure and ground state.", "The magnetic order is undecided, since the lowest states are too close to rank with confidence. DFT often gives a metal weak moments that the real one lacks, so this one's may not be real."]}, "run_times": {"this_calculation": ["r²SCAN single point (5 atoms, 147 k-points, spin-polarised, light settings): 9 s on 4 vCPUs (Intel Xeon)."]}}